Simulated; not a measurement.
{"formula": "BaAgSn2Se6", "space_group": "C2/c", "property": "orbital make-up of the electronic states", "method": {"name": "r²SCAN+rVV10, with Löwdin's projections of the states", "program": "our DFT code", "known_error": "In our tests on 61 crystals, our DFT code and VASP agreed within 0.05 eV on a centre and 1 point on a share nine times in ten, but another choice of orbitals often changes a share by 10 to 60% of itself, and typically moves a centre by 0.1 eV, or by 0.3 for an early metal's d and 0.7 for a metal's p."}, "notes": ["Our DFT code projects the states on free atoms' orbitals, made orthogonal by Löwdin's method, and our own script averages over energy, so counts and shares are approximate.", "A shell's centre is the mean energy of the middle 80% of its filled states, over all its element's atoms, and its marks are the means around their 10% and 90% points. Its count includes its share of the bonds, so a formally empty shell has one too.", "Energies are from the Fermi level, and states are counted down to −12 eV, or −17 for Ba 5p, Sn 5s, Sn 5p and Se 4p. A shell may have gaps between its marks, so its centre is a mean and needn't be a level. Weight in a distant band can pull a mark far out, and the centre too.", "Densities of states are of both spins, and are converged to about 5%, except beside narrow peaks and in dips. Those at the Fermi level are averaged over about 0.1 eV, so beside a steep edge they take in its tail.", "The rest of the states lies in shells that aren't named, such as most elements' outer s, or in no orbital, as between the atoms. Most metals' empty p shells aren't projected on, so their neighbours' counts and shares take in part of that weight.", "The empty d shell of Ba is projected on for the shares, and not for the counts.", "The d shell of Ba is wide enough to take in part of the neighbours' states, so its weight at the Fermi level can be too high.", "These states are calculated without spin–orbit coupling, which would split Ba 5p, Se 4p and Sn 5p.", "The remaining notes are on the crystal's structure and ground state.", "r²SCAN+rVV10 puts Cu's and Ag's filled d levels too high, so such a compound's gap is typically 0.6 to 1.1 eV too narrow, and can close."], "values": {"filled_shells": {"Ag 4d": {"electrons_per_atom": 9.6, "centre_eV": -4.14, "lower_mark_eV": -5.0, "upper_mark_eV": -2.4}, "Ba 5p": {"electrons_per_atom": 6.0, "centre_eV": -12.98, "lower_mark_eV": -13.6, "upper_mark_eV": -12.4}, "Sn 5s": {"electrons_per_atom": 1.3, "centre_eV": -8.1, "lower_mark_eV": -13.6, "upper_mark_eV": -5.0}, "Sn 5p": {"electrons_per_atom": 2.0, "centre_eV": null, "lower_mark_eV": null, "upper_mark_eV": -2.0}, "Se 4p": {"electrons_per_atom": 4.7, "centre_eV": -2.42, "lower_mark_eV": -5.3, "upper_mark_eV": -0.8}}, "states_at_the_fermi_level_per_eV_per_atom": 0.3, "mean_states_per_eV_per_atom_in_ranges_from_the_fermi_level": {"−1.5 to 0 eV": 0.66, "−0.3 to 0 eV": 0.24, "0 to 0.3 eV": 0.29, "0 to 1.5 eV": 0.17}, "shares_at_the_fermi_level_percent": {"Se 4p": 76, "Ag 4d": 16, "Sn 5p": 2, "Ba 5d": 2, "Sn 5s": 1, "the rest": 4}, "states_at_the_fermi_level_per_eV_per_atom_of_its_element": {"Ag 4d": 0.46, "Ba 5d": 0.05, "Sn 5s": 0.01, "Sn 5p": 0.028, "Se 4p": 0.38}}, "structure": {"cell": {"a": 14.698, "b": 12.214, "c": 7.096, "beta": 113.2}, "sites": [["Ag", "4e", 0, 0.1091, 0.25], ["Ba", "4e", 0, 0.6951, 0.25], ["Sn", "8f", 0.2278, 0.3933, 0.3704], ["Se", "8f", 0.1008, 0.0769, 0.6296], ["Se", "8f", 0.1215, 0.4797, 0.5402], ["Se", "8f", 0.1606, 0.2088, 0.2154]], "relaxed_in": "r²SCAN+rVV10", "starting_structure": "a calculated one from the Alexandria database"}, "ground_state": {"method": "r²SCAN+rVV10", "program": "our DFT code", "energy_above_hull_meV_per_atom": 100, "magnetic_order": "none"}, "notes_on_the_results": {"notes": ["Part of Sn 5p lies far down, among the s bands, which pull its lower mark down to −13.0 eV, and can pull its centre too, which comes out at −5.44 eV, so neither is given as a value.", "Within 1.5 eV of the Fermi level the density of states, per eV and atom and averaged over about 0.1 eV, is highest (1.10) at −1.05 eV. Unaveraged, it is under 0.002, as in a gap or a very light band, from about +0.38 to +0.93 eV."]}, "run_times": {"this_property": ["Our DFT code, r²SCAN+rVV10 single point with density of states, 2 runs (20 atoms, 96 k-points, 640-point k-mesh for the density of states): 2.4 to 4.0 min each on 16 vCPUs.", "Of these, the runs added for the analysis of the shells (methods run: r²SCAN+rVV10) used 65 vCPU-minutes.", "Of these, the runs added for the analysis of the Fermi level (methods run: r²SCAN+rVV10) used 38 vCPU-minutes.", "A calculation may also rest on runs that weren't added for it."]}}